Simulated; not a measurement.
{"formula": "ZrTi2Ni9", "space_group": "R-3m", "property": "Seebeck coefficient against doping and temperature", "of": {"carriers": "electrons"}, "method": {"name": "Boltzmann equation at a constant relaxation time, on HSE06's bands with spin–orbit coupling, as our own script fitted them to its levels and r²SCAN's", "program": "The DFT code and BoltzTraP2 26.3.1", "known_error": "In our tests on five undoped semimetals at 300 K, it had the wrong sign in two, and missed the measured coefficients by 8 to 79 μV/K, while it gave another, Fe₂VAl, a false gap of about 1 eV. In later tests with the DFT code on ScAs and WSi₂, whose bands overlap by over 1 eV, it had the right signs, and missed their small coefficients by up to 7 μV/K. Our only test on a doped crystal whose bands overlap by over 0.1 eV in r²SCAN was Cu₃SbSe₄, which is really a semiconductor, and there it missed measured coefficients by up to 370 μV/K."}, "notes": ["BoltzTraP2 interpolated the bands from 778 k-points that symmetry leaves distinct, and misses further points near the edges by about 2 meV.", "Each mass is that of one parabolic band with as many electrons and the same conductivity or Seebeck coefficient. Those are of the electrons alone, and count the undoped crystal's own among them.", "The values without an axis are for grains of all orientations side by side.", "While one sign of carrier conducts, the coefficient depends on how the relaxation time changes with energy, and not on its length. The second set of values has scattering in proportion to the density of states, which in doped crystals missed measurements by more, nearly always falling short, and sometimes had the wrong sign. Among undoped semimetals it had the measured sign in CoSi, NbP, NbAs, TaAs and ScAs, but on r²SCAN's bands not in Fe₂VAl.", "Doping only moves the Fermi level in the static crystal's bands, which is crude at 10²¹ per cm³. Phonon drag and polarons are left out, and whether the crystal can be so doped or so heated isn't calculated."], "caution": "Some of these results are doubtful; see the notes after them.", "values": {"net_doping_per_cm3": [1e+18, 1e+19, 1e+20, 1e+21], "seebeck_coefficient_microvolt_per_K": {"300 K": [-5, -5, -5, -5], "600 K": [3, 3, 2, -3], "900 K": [16, 16, 15, 8]}, "seebeck_coefficient_with_scattering_by_density_of_states_microvolt_per_K": {"300 K": [52, 52, 51, 44], "600 K": [108, 108, 108, 95], "900 K": [114, 114, 115, 119]}, "seebeck_coefficient_by_axis_microvolt_per_K": {"a": {"300 K": [1, 1, 0, -2], "600 K": [9, 9, 8, 1], "900 K": [21, 21, 20, 12]}, "c": {"300 K": [-12, -12, -12, -8], "600 K": [-6, -6, -6, -8], "900 K": [9, 9, 8, 3]}}, "conductivity_over_relaxation_time_1e18_per_ohm_m_s": {"300 K": [120, 120, 120, 130], "600 K": [130, 130, 130, 130], "900 K": [130, 130, 130, 130]}, "conductivity_over_relaxation_time_by_axis_1e18_per_ohm_m_s": {"a": {"300 K": [100, 100, 100, 110], "600 K": [110, 110, 110, 110], "900 K": [120, 120, 120, 110]}, "c": {"300 K": [160, 160, 160, 170], "600 K": [160, 160, 160, 170], "900 K": [170, 170, 170, 170]}}, "undoped_seebeck_coefficient_microvolt_per_K": {"300 K": -5, "600 K": 3, "900 K": 16}, "undoped_seebeck_coefficient_with_scattering_by_density_of_states_microvolt_per_K": {"300 K": 52, "600 K": 108, "900 K": 113}, "undoped_seebeck_coefficient_by_axis_microvolt_per_K": {"a": {"300 K": 1, "600 K": 9, "900 K": 21}, "c": {"300 K": -12, "600 K": -6, "900 K": 9}}, "undoped_conductivity_over_relaxation_time_1e18_per_ohm_m_s": {"300 K": 120, "600 K": 130, "900 K": 130}, "undoped_conductivity_over_relaxation_time_by_axis_1e18_per_ohm_m_s": {"a": {"300 K": 100, "600 K": 110, "900 K": 120}, "c": {"300 K": 160, "600 K": 160, "900 K": 170}}, "undoped_carriers_of_each_sign_per_cm3": {"300 K": 1e+21, "600 K": 1.1e+21, "900 K": 1.2e+21}, "fermi_level_above_the_conduction_band_bottom_eV": {"300 K": [0.11, 0.11, 0.11, 0.16], "600 K": [0.09, 0.09, 0.09, 0.14], "900 K": [0.06, 0.06, 0.07, 0.12]}, "conductivity_mass_in_electron_masses": {"300 K": [0.73, 0.74, 0.76, 0.98], "600 K": [0.93, 0.93, 0.95, 1.1], "900 K": [1.1, 1.1, 1.2, 1.3]}, "seebeck_mass_in_electron_masses": {"300 K": [2.0, 2.0, 2.0, 1.9], "600 K": [2.1, 2.1, 2.1, 2.0], "900 K": [2.0, 2.0, 2.0, 1.9]}, "highest_power_factor_over_relaxation_time_1e10_W_per_m_K2_s": {"300 K": 0.32, "600 K": 0.093}, "doping_at_that_power_factor_per_cm3": {"300 K": 4e+20, "600 K": 1e+21}, "seebeck_coefficient_at_that_power_factor_microvolt_per_K": {"300 K": -5, "600 K": -3}, "overlap_of_these_bands_eV": 0.73}, "structure": {"cell": {"a": 5.125, "c": 18.794}, "sites": [["Zr", "3a", 0, 0, 0], ["Ti", "6c", 0, 0, 0.2188], ["Ni", "9e", 0.5, 0, 0], ["Ni", "18h", 0.1587, 0.8413, 0.5545]], "relaxed_in": "r²SCAN", "starting_structure": "a calculated one from the Materials Project"}, "ground_state": {"method": "r²SCAN", "program": "dft", "energy_above_hull_meV_per_atom": 21, "magnetic_order": "none"}, "notes_on_the_results": {"notes": ["The bands are r²SCAN's, corrected by a fit to HSE06's own levels at 47 k-points. Near the edges the fit misses a point that is left out of it by about 11 meV, on average.", "The bands have an overlap of 0.73 eV, against an overlap of 0.59 eV in r²SCAN with spin–orbit coupling. A narrow gap or an overlap can change much with the method, and these results with it. HSE06 was made self-consistent on a thin k-mesh, which can widen a narrow gap by about 0.05 eV.", "Within 0.3 eV of their bottom, the conduction bands have minima at a point near k = (0.14, 0.14, 0) (6 valleys). Here k is in the reciprocal axes of the conventional cell. Valleys with a barrier of under 15 meV between them count as one.", "If the real crystal has a gap, even HSE06 may leave it too narrow or closed, since the structure was relaxed without one, which can move the bonds that set it.", "The undoped crystal's own electrons and holes change the coefficient by 10 μV/K or more up to 10²¹ per cm³ at 300 K, up to 10²¹ at 600 K and up to 10²¹ at 900 K, and the second set's often at heavier doping and lower temperature too. Those values, of which some even have their sign reversed, hang on the overlap, and on giving electrons and holes the same relaxation time.", "The undoped values hang on the overlap, and the coefficient above all on the assumption that electrons and holes have the same relaxation time. At 300 K the two sets disagree even in its sign, so the bands alone don't settle it.", "The highest power factor is sought among the dopings of 10¹⁷ to 10²¹ per cm³ that give the coefficient the carriers' own sign, and leave the Fermi level within 0.5 eV of the overlap. At 600 K it is still rising at one of those limits. At 900 K there is no such doping. At 300 and 600 K its coefficient is under 100 μV/K in size, so the carriers' own conduction of heat would leave a poor thermoelectric."]}, "run_times": {"this_property": ["r²SCAN+SOC single point with band energies, 17 runs (12 atoms, 432 k-points): from 23 s (bands at 5 k-points) to 85 s (bands at 64 k-points) on 16 vCPUs (AMD EPYC), summing to 12 min.", "Gaussian-process model of a hybrid's correction to the bands, 4 runs: 3 to 4 s each on 4 vCPUs, summing to 13 s.", "HSE06+SOC single point with band energies, 4 runs (12 atoms, 25 k-points, light settings): from 7.8 min (bands at 9 k-points) to 10 min (bands at 12 k-points) on 16 vCPUs (AMD EPYC), summing to 36 min.", "BoltzTraP2, band interpolation and Boltzmann transport (12 atoms, 19 bands, 778 irreducible k-points): 46 s on 4 vCPUs (AMD EPYC).", "BoltzTraP2, band interpolation and search for valleys (12 atoms, 19 bands, 778 irreducible k-points): 29 s on 4 vCPUs (AMD EPYC).", "Together these used 13 vCPU-hours."]}}